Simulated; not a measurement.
{"fragment": "CH3NCH", "formula": "C2H4N", "face": "RuAl(110)", "about": "Part of a network of reactions for the thermal atomic layer deposition of RuAl on itself. The slab was cut from the crystal at rev-vdW-DF2's lattice (a = 2.993 Å), and is 6.3 Å thick, with its lowest 50% of atoms held and Al and Ru outermost. In rev-vdW-DF2 its surface energy is 42% above that of the lowest face that was tried, (100), at chemical potentials midway between those of the film's equilibria with its two neighbouring solids. In rev-vdW-DF2's tests of this slab with Cl, CO and an adatom, a finer k-mesh than the energies' moved an energy of adsorption by up to 0.007 eV (0.4%), a wider cell (where the site was the same) by 0.01 eV (0.6%), and more held layers by 0.05 eV (2.7%), where the percentages are of those energies' mean size. The clean slab has no moment in rev-vdW-DF2, but r²SCAN+rVV10 has a magnetic state that is 1 meV an atom lower, which isn't used.", "method": "Plane-wave PAW DFT. rev-vdW-DF2 made the structures and vibrations, from starts that learned potentials proposed, and r²SCAN+rVV10, optB88-vdW and RPBE are single points on those structures. optB88-vdW is close kin to rev-vdW-DF2, so their agreement shows little, and RPBE has no dispersion, so it binds large fragments too weakly. A star marks what is adsorbed. Each fragment is alone in its cell on a clean face, where a film that grows is crowded and rough. Energies are electronic, with no zero-point energy unless they say so. The slab is Al32Ru32, with its lowest 32 atoms held, in a cell of 1.01 nm² by 22.5 Å, with a dipole correction. Its k-mesh is 2×2 shifted for structures and 3×3 for energies, which are extrapolated from a Gaussian smearing of 0.2 eV. Each energy had a search for lower electronic states. rev-vdW-DF2's also tested for a magnet, and the other methods have spin only where it found one. Free molecules and solids were relaxed in rev-vdW-DF2 too, in cells and meshes of their own, and each method has one cutoff for them and the slab. Atoms count as bonded within 1.22 times the sum of their covalent radii plus 0.1 Å, and hollows of different stacking aren't told apart. Wavenumbers are with the slab held still, so by the reduced mass the stretch of a bond to one of its atoms is too low, by up to about half where that atom is much the lighter.", "search": "The learned potential PET-MAD relaxed 112 starts, which were made by docking it at random sites. It then tried 64 changes to the lowest. Another learned potential relaxed 144 more starts. DFT relaxed 4 of the proposed structures.", "known_errors": ["Against 9 binding energies of H, O and small molecules on Ru, Rh and Ir, derived from measurements, the mean absolute error was 0.33 eV (29% of the mean size) in rev-vdW-DF2, 0.49 (43%) in r²SCAN+rVV10, 0.33 (29%) in optB88-vdW and 0.29 (25%) in RPBE. In rev-vdW-DF2, all of them were too strong. RPBE's error is mostly that of NH₃ and two alkanes, which it binds too weakly or not at all. In rev-vdW-DF2, 7 differences between them of over 0.2 eV (0.61 on average) were 25% off, and 100% had the right sign. So rev-vdW-DF2 missed our pass mark (0.2 eV and 25%, with differences under 50% off and 85% right in sign). Trends between faces are barely tested. No measured case had a halogen, a precursor or a large ligand, or was on Mo or a compound.", "A random 75 early fragments were searched again, about three times as hard and from another seed. In rev-vdW-DF2 that found a state over 0.1 eV lower (3% of a mean formation energy) in 6 of them, by at most 0.8 eV. The larger ones among them had had about 50 to 65 starts on PET-MAD, where later ones have 112."], "first_starts_that_became_something_else_on_PET-MAD": {"CH3NC* + H*": 8}, "formation_energy_eV": {"reaction": "2 CH4(g) + NH3(g) → CH3NCH* + 3.5 H2(g)", "rev-vdW-DF2": 1.28, "r²SCAN+rVV10": 1.47, "optB88-vdW": 1.29, "RPBE": 2.43, "range": "1.15 eV, 71% of their mean size (0.19 eV without RPBE)", "signs": "agree"}, "in_rev-vdW-DF2": {"bonded": "C to 2 Ru; N to 1 Al and 1 Ru", "bonds_to_the_slab_Å": {"C1–Ru(s)": [2.02, 2.13], "N3–Al(s)": [1.95], "N3–Ru(s)": [2.21]}, "own_bonds_Å": {"C1–H2": 1.1, "C1–N3": 1.38, "N3–C4": 1.47, "C4–H5": 1.1, "C4–H6": 1.1, "C4–H7": 1.1}, "bader_charge_e": -0.84, "bader_charges_e": {"C1": 0.05, "H2": 0.04, "N3": -1.31, "C4": 0.32, "H5": 0.02, "H6": 0.02, "H7": 0.02}, "work_function_eV": {"clean": 4.91, "with_it": 4.4}, "d_band_centre_of_the_bonded_atoms_when_clean_eV": -0.83, "largest_move_of_a_slab_atom_Å": 0.17, "wavenumbers_cm-1": "119 148 187 241 328 361 408 616 754 923 1079 1089 1209 1222 1391 1426 1433 2916 2933 2984 3001", "poses_and_their_eV_above_it_on_the_structures_mesh": [["C to 2 Ru; N to 1 Al and 1 Ru", 0.0], ["C to 1 Ru; N to 1 Ru", 0.21], ["C to 2 Al and 1 Ru; N to 2 Al and 1 Ru", 0.31]], "structure_Å": "C1 0.00 0.00 1.51; H2 -0.55 0.34 2.40; N3 1.37 -0.13 1.64; C4 2.02 0.20 2.91; H5 3.10 0.34 2.75; H6 1.89 -0.64 3.62; H7 1.61 1.12 3.35; Ru(s) 0.83 1.35 0.09; Ru(s) -0.88 -1.07 0.03; Al(s) 1.90 -1.16 0.08"}, "run_times": ["a search for a fragment's poses with the learned potential PET-MAD (71 atoms): 275 s on 16 vCPUs (Intel Xeon).", "relaxations with a learned potential, and not DFT (71 atoms): 30 s on one shared H100.", "rev-vdW-DF2 relaxation of a slab, 5 runs (64 to 71 atoms): 22 to 196 s each on 16 vCPUs (AMD EPYC, Intel Xeon).", "rev-vdW-DF2 single point on a slab, with a search for lower electronic states, 3 runs (64 to 71 atoms): 40 to 566 s each on 16 vCPUs (AMD EPYC, Intel Xeon).", "r²SCAN+rVV10 single point on a slab, with a search for lower electronic states, 2 runs (64 to 71 atoms): 60 to 143 s each on 16 vCPUs (AMD EPYC).", "optB88-vdW single point on a slab, with a search for lower electronic states, 2 runs (64 to 71 atoms): 61 to 128 s each on 16 vCPUs (Intel Xeon).", "RPBE single point on a slab, with a search for lower electronic states, 2 runs (64 to 71 atoms): 22 to 23 s each on 16 vCPUs (AMD EPYC, Intel Xeon).", "rev-vdW-DF2 force constants of an adsorbate by finite differences in the DFT code, 2 runs (71 atoms): 304 to 326 s each on 16 vCPUs (AMD EPYC, Intel Xeon)."]}